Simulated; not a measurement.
{"formula": "Rb2TeSe2", "space_group": "Imm2", "property": "spin–orbit splittings at the band edges", "method": {"name": "r²SCAN with spin–orbit coupling", "program": "dft", "known_error": "In our tests on 11 semiconductors with no atom heavier than tellurium, r²SCAN's split-off energies were typically 5% under the measured ones (in Carrier and Wei, arXiv:cond-mat/0403409), while its gaps are usually too narrow, and its spin splittings have had only one test against measurement (Sakano et al., arXiv:1205.3005)."}, "notes": ["The bands, and so the gap, were made self-consistent with spin–orbit coupling, with no atom moved.", "Coordinates of k are in the reciprocal axes of the conventional cell.", "The remaining notes are on the crystal's structure and ground state.", "Without spin–orbit coupling, a narrow gap in r²SCAN+rVV10 of a compound of Sb, Te, Hg or Tl can be too wide as well as too narrow."], "caution": "The crystal's structure or ground state is in some doubt; see the notes after the results.", "structure": {"cell": {"a": 7.982, "b": 10.022, "c": 4.144}, "sites": [["Rb", "4d", 0, 0.3003, 0], ["Te", "2a", 0, 0, 0.4885], ["Se", "4c", 0.2472, 0, 0.0058]], "relaxed_in": "r²SCAN+rVV10", "starting_structure": "a guess, made by putting other elements into another crystal's structure, and relaxing or resizing it with learned potentials"}, "values": {"r²SCAN_gap_without_the_coupling_eV": 0.72, "r²SCAN_gap_with_the_coupling_eV": 0.7, "valence_top_at": "near k = (0.67, 0, 0)", "conduction_bottom_at": "near k = (0.48, 0, 0)", "valence_spin_splitting_meV": 1, "conduction_spin_splitting_meV": 4}, "ground_state": {"method": "r²SCAN+rVV10", "program": "dft", "energy_above_hull_meV_per_atom": 20, "magnetic_order": "none"}, "notes_on_the_results": {"notes": ["Without the coupling, neither edge is a threefold level that lies clear of the other bands, so no split-off energy is given.", "Spins at the valence edge: the band's two branches lie 1.4 meV apart. The edge is a valley away from the k-points at which time reversal makes them meet, so it has no linear coefficient.", "Spins at the conduction edge: the band's two branches lie 3.5 meV apart. The edge is a valley away from the k-points at which time reversal makes them meet, so it has no linear coefficient. Of such points the band comes nearest to the edge at the zone-boundary point k = (0.5, 0.5, 0), 67 meV higher, near which its branches part by 2αk, with α of 0.16 eV Å along [1 0 0] and next to nothing across it.", "The remaining notes are on the crystal's structure and ground state.", "The crystal lies 20 meV per atom above another structure of this formula, one from our own calculations in space group Cmc2_1."]}, "run_times": {"this_property": ["r²SCAN single point, 2 runs (5 atoms): 11 s (72 k-points) and 24 s (288 k-points) on 4 vCPUs (Intel Xeon).", "r²SCAN single point with band energies, 3 runs (5 atoms, 135 k-points): from 18 s (bands at 8 k-points) to 47 s (bands at 155 k-points) on 4 vCPUs (Intel Xeon), summing to 87 s.", "r²SCAN+SOC single point with band energies (5 atoms, 128 k-points, with a search for the band edges over many further k-points): 38 s on 16 vCPUs (Intel Xeon).", "Together these used 18 vCPU-minutes."]}}